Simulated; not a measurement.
{"formula": "YMgAgCd", "space_group": "F-43m", "property": "plasma frequency and Fermi velocity", "method": {"name": "r²SCAN", "program": "The DFT code and BoltzTraP2 26.3.1", "known_error": "In our tests on 28 metals, its plasma frequencies missed the measured ones by 13% in the median and were mostly too high, most of all in the magnets Fe and FeSn, at 1.7 and 2.6 times the measured."}, "notes": ["BoltzTraP2 interpolated the bands from 220 irreducible k-points. The sums over the Fermi surface are at 300 K, without spin–orbit coupling. The plasma frequency is Drude's, unscreened. All electrons are taken to have one mean free path λ, which isn't calculated. Correlations that make electrons heavier are left out."], "values": {"plasma_frequency_eV": 5.04, "rms_fermi_velocity_1e5_m_per_s": 6.87, "resistivity_times_mean_free_path_1e-16_ohm_m2": 14.0}, "structure": {"cell": {"a": 7.058}, "sites": [["Y", "4a", 0, 0, 0], ["Mg", "4b", 0.5, 0.5, 0.5], ["Ag", "4c", 0.25, 0.25, 0.25], ["Cd", "4d", 0.75, 0.75, 0.75]], "relaxed_in": "r²SCAN", "starting_structure": "a calculated one from the Alexandria database"}, "ground_state": {"method": "r²SCAN", "program": "dft", "energy_above_hull_meV_per_atom": 0, "magnetic_order": "none"}, "notes_on_the_results": {"notes": ["On their own k-mesh, these sums have 0.45 states per eV and atom at the Fermi level."]}, "run_times": {"this_property": ["r²SCAN single point with band energies, 5 runs (4 atoms, 8×8×8 k-mesh): from 12 s (bands at 45 k-points) to 33 s (bands at 320 k-points) on 4 vCPUs (Intel Xeon), summing to 95 s.", "BoltzTraP2, band interpolation and Boltzmann transport, 3 runs (4 atoms, 4 bands): from 11 s (84 irreducible k-points) to 13 s (220 irreducible k-points) on 4 vCPUs (Intel Xeon), summing to 36 s.", "Together these used 8.7 vCPU-minutes."]}}